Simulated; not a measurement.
{"formula": "AgCuCdSiS4", "space_group": "I-4", "property": "point defect", "of": {"defect": "Cu vacancy"}, "method": {"name": "HSE06 supercell at one k-point, with the atoms held where r²SCAN left them after a search in PBEsol, and corrected for its size", "program": "VASP 6.6.1, with our DFT code for the band gap and the permittivities, and pydefect 0.10.1 for the correction", "known_error": "This sort of defect wasn't checked systematically, but donors' levels deeper than 0.1 eV were 0.3 eV from measured ones on average, and anion vacancies' 0.5 eV."}, "notes": ["Charges from +1 to −1 were calculated, in a supercell of 48 atoms whose images lie 10.3 Å apart. There, at one mean-value k-point, away from Γ, VASP relaxed six defect structures with PBEsol, and then, with r²SCAN, the best at each charge that the defect held. A relaxation stops, often at its first step in the second functional, once it is predicted to gain under 4 meV more in the first or 8 meV in the second, and that gain is counted. One that runs out of steps may have up to 50 meV left. The size correction (after Kumagai and Oba) uses a static permittivity of 8.5 to 9.9 by axis.", "A shallow level's depth isn't the hybrid's own, since the model takes its mass and permittivity from the study in r²SCAN.", "The remaining notes are on the crystal's structure and ground state.", "r²SCAN puts Cu's and Ag's filled d levels too high, so such a compound's gap is typically 0.6 to 1.1 eV too narrow, and can close."], "caution": "Some of these results are doubtful; see the notes after them.", "structure": {"cell": {"a": 5.555, "c": 10.663}, "sites": [["Ag", "2a", 0, 0, 0], ["Cu", "2b", 0, 0, 0.5], ["Cd", "2c", 0, 0.5, 0.25], ["Si", "2d", 0, 0.5, 0.75], ["S", "8g", 0.1992, 0.2644, 0.6291]], "relaxed_in": "r²SCAN", "starting_structure": "a calculated one from the Open Quantum Materials Database"}, "values": {"host_band_gap_eV": 2.12, "stable_charges": [0, -1], "transition_levels": [{"charges": "0/-1", "above_valence_band_eV": 0.15, "below_conduction_band_eV": 1.97, "kind": "shallow acceptor"}]}, "ground_state": {"method": "r²SCAN", "program": "our DFT code", "energy_above_hull_meV_per_atom": 11, "magnetic_order": "none"}, "notes_on_the_results": {"notes": ["VASP then ran HSE06 on two of the defect's structures and on the perfect cell, with the atoms held. Those are the states that were stable in r²SCAN or might become so, and the hybrid hasn't tested any other charge. The valence-band top is the perfect cell's highest level, moved by r²SCAN's step from its k-point to the true top, and the gap of 2.1 eV is HSE06's by our DFT code.", "As the Fermi level rises through the gap, the defect's charge goes from 0 to −1. (0/−1) is shallow: no deeper state of its hole was found, and a hydrogen-like model with a calculated band mass of 0.95 free-electron masses binds it by roughly 0.15 eV. No positive state was found to be stable in the gap.", "Counting from the valence-band top, the study from r²SCAN's energies, in the same gap, has (0/−1) shallow, about 0.15 eV from the valence-band top by a hydrogen-like model.", "At a charge of −1, its 4 nearest S (at first 2.30 Å away) move about 0.05 Å inwards.", "In HSE06 some of the charge is in a band at a charge of 0, so that state is left out.", "These further numbers aren't settled. A state at a charge of 0 isn't counted, since some of the charge is in a band. If it is counted, then by HSE06's own states, at 0 and −1, (0/−1) lies 0.25 eV above the valence-band top. The energy of so spread a hole depends on the cell. At its one k-point, the perfect crystal's highest filled level lies 0.08 eV below the valence-band top, and the hole gains up to 0.13 eV by exchange with itself."]}, "run_times": {"this_property": ["Our DFT code, r²SCAN single point (8 atoms, 4×4×4 k-mesh): 8 s on 4 vCPUs (AMD EPYC).", "Our DFT code, HSE06 single point with band energies (8 atoms, 5×5×5 k-mesh, bands at 1 k-point): 57 s on 16 vCPUs (AMD EPYC).", "Our DFT code, r²SCAN single point with band energies (8 atoms, 128 k-points, bands at 4 k-points): 10 s on 4 vCPUs (AMD EPYC).", "Our DFT code, r²SCAN DFPT Γ-point phonons, permittivity and Born charges with their ground state (8 atoms, 128 k-points, further k-points of its own for the field's response): 43 s on 16 vCPUs (AMD EPYC).", "pydefect, finite-size charge corrections, 6 runs: 2 to 3 s each on 4 vCPUs, summing to 15 s.", "Its runs, timed or not, include those on the perfect crystal, and the semilocal search for the defect's structures."]}}